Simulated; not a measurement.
{"material": "3 layers of MoS₂, stacked as AbA BcB CbC", "series": ["3 layers of MoS₂: the stacking changes"], "method": "Plane-wave PAW DFT in VASP, with static nuclei and a dipole correction, for a free-standing stack. It's relaxed in r²SCAN+rVV10 at 380 eV and 12×12 k-points, and again in each of rev-vdW-DF2, optB86b-vdW and LDA, on that method's own lattice. The lattice is the lone layer's. HSE06-D3(BJ) gives single points on the r²SCAN+rVV10 structures, at 350 eV and 9×9 k-points. Levels are generalised Kohn–Sham ones, on the mesh and the lines of symmetry, or for HSE06 on its mesh and at the main method's edges and valleys. Spin–orbit coupling is left out unless it's named, and starts with spin were tried in r²SCAN+rVV10. Each layer's type of structure is assumed, and it may never have been made in that form. The stacking is chosen, and keeps its threefold symmetry. It needn't be the lowest. The FFT grids are set by hand, so that compared runs share them, and VASP warns wherever one is under its accurate size.", "definitions": "A stacking's letters are its planes' sites from the bottom, with capitals for the anions and a space between layers. Two layers are parallel if the sites run the same way from the first plane of each to its second. The binding energy is against the layers alone on the same lattice, per area of one interface, and a spacing is between the facing planes of atoms. The potential's step is the electrostatic potential in the vacuum above less that below, and so is positive where the dipole points up. An electron's vacuum level is that much higher below than above. The polarisation is the dipole per area, which is ε₀ times the step. The moved electrons are those that cross the middle of a gap as the layers are put together.", "known_errors": ["Against measurements, r²SCAN+rVV10's mean absolute error, as a share of their mean, is 16% for the steps of BN's and four dichalcogenides' parallel stacks of 2 to 6 layers (chiefly Wang et al., arXiv:2108.07659, and Cao et al., arXiv:2407.20303; 14 values, mostly too low; 18% in changes between like cases, with 13 of 16 the right way; mark met); 0.3% for hexagonal layers' lattice constants, against their bulk crystals' (11 values, mostly too high; 2.2% in changes between like cases, with 53 of 53 the right way; mark met); 1.6% for the distances between layers' middles, against their bulk crystals' (13 values, mostly too high; 3.4% in changes between like cases, with 67 of 67 the right way; mark met). The marks are our own, and were set beforehand.", "r²SCAN+rVV10's steps are 10% off measured ones in bilayers and 20% in thicker stacks, for BN and dichalcogenides. It puts MoS₂'s above those of WS₂, MoSe₂ and WSe₂, where the one study of all four puts it lowest.", "The LDA has no long-range dispersion. Its binding energies in an early sample of bilayers differ from r²SCAN+rVV10's by 34% (144 cases, mostly below, and 50% at worst).", "Band edges and gaps weren't checked against measurements. These methods' gaps, HSE06's included, are usually under a free layer's quasiparticle gap."], "layers": [{"layer": "MoS₂", "structure": "trigonal prismatic (H)", "r²SCAN+rVV10": {"own_lattice_constant_A": 3.171, "strain_percent": 0.0, "size_of_its_own_step_V": 0.0}}], "each_layer_against_the_one_below": ["parallel", "antiparallel"], "lattice_constant_A": {"r²SCAN+rVV10": 3.171, "rev-vdW-DF2": 3.163, "optB86b-vdW": 3.161, "LDA": 3.12}, "binding_energy_meV_per_A2": {"r²SCAN+rVV10": 22.02, "LDA": 12.84}, "spacings_from_the_bottom_A": {"r²SCAN+rVV10": [3.099, 3.119], "rev-vdW-DF2": [3.018, 3.042], "optB86b-vdW": [3.038, 3.059], "LDA": [2.893, 2.927]}, "potential's_step_mV": {"r²SCAN+rVV10": -55.5, "rev-vdW-DF2": -63.0, "optB86b-vdW": -59.2, "LDA": -83.8, "HSE06-D3(BJ)": -50.9}, "methods_agree_on_its_sign": "yes", "polarisation_pC_per_m": {"r²SCAN+rVV10": -0.491, "rev-vdW-DF2": -0.558, "optB86b-vdW": -0.524, "LDA": -0.742, "HSE06-D3(BJ)": -0.451}, "rise_of_the_mean_potential_at_the_atoms_from_each_layer_to_the_next_mV": {"r²SCAN+rVV10": [-47.4, -8.3], "rev-vdW-DF2": [-53.0, -10.2], "rev-vdW-DF2 with spin–orbit coupling": [-53.0, -10.2], "optB86b-vdW": [-50.3, -9.0], "LDA": [-68.8, -15.5], "HSE06": [-43.9, -7.1]}, "electrons_moved_up_across_each_gap_1e12_per_cm2": {"r²SCAN+rVV10": [1.69, 0.05]}, "gap_eV": {"r²SCAN+rVV10": 1.168, "rev-vdW-DF2": 1.068, "rev-vdW-DF2 with spin–orbit coupling": 1.049, "optB86b-vdW": 1.1, "LDA": 0.95, "HSE06": 1.58}, "valence_and_conduction_edges_against_the_vacuum_above_eV": {"r²SCAN+rVV10": [-5.606, -4.438], "rev-vdW-DF2": [-5.615, -4.546], "rev-vdW-DF2 with spin–orbit coupling": [-5.612, -4.563], "optB86b-vdW": [-5.587, -4.486], "LDA": [-5.517, -4.567], "HSE06": [-5.847, -4.267]}, "their_places": {"r²SCAN+rVV10": ["Γ, with 19%, 59% and 21% on the layers from the bottom", "K, with 100%, 0% and 0% on the layers from the bottom"], "rev-vdW-DF2 with spin–orbit coupling": ["Γ, with 19%, 60% and 21% on the layers from the bottom", "0.53 of the way from Γ to K, with 36%, 45% and 19% on the layers from the bottom"], "HSE06": ["Γ, with 20%, 59% and 21% on the layers from the bottom", "K, with 100%, 0% and 0% on the layers from the bottom"]}, "r²SCAN+rVV10_structure": {"cell_A": [[2.7463, -1.5856, 0.0], [2.7463, 1.5856, 0.0], [0.0, 0.0, 30.0]], "fractional_positions": {"S": "0.0000 0.0000 0.2406; 0.0000 0.0000 0.3445; 0.3333 0.3333 0.4478; 0.3333 0.3333 0.5517; 0.6667 0.6667 0.6557; 0.6667 0.6667 0.7596", "Mo": "0.3333 0.3333 0.2926; 0.6667 0.6667 0.4998; 0.3333 0.3333 0.7077"}}, "run_times": ["r²SCAN+rVV10 relaxation in VASP, 3 runs (3 atoms): 57 to 117 s each on 8 vCPUs (AMD EPYC, Intel Xeon).", "r²SCAN+rVV10 relaxation in VASP (9 atoms): 342 s on 16 vCPUs (AMD EPYC).", "r²SCAN+rVV10 single point and bands in VASP (9 atoms): 225 s on 16 vCPUs (AMD EPYC).", "rev-vdW-DF2 relaxation in VASP, 3 runs (3 to 9 atoms): 40 to 270 s each on 8 vCPUs (AMD EPYC).", "rev-vdW-DF2 single point and bands in VASP (9 atoms): 74 s on 16 vCPUs (AMD EPYC).", "rev-vdW-DF2 single point and bands with spin–orbit coupling in VASP (9 atoms): 272 s on 32 vCPUs (AMD EPYC).", "optB86b-vdW relaxation in VASP, 3 runs (3 to 9 atoms): 47 to 281 s each on 8 vCPUs (AMD EPYC).", "optB86b-vdW single point and bands in VASP (9 atoms): 93 s on 16 vCPUs (AMD EPYC).", "LDA relaxation in VASP, 3 runs (3 to 9 atoms): 29 to 381 s each on 8 vCPUs (AMD EPYC).", "LDA single point and bands in VASP (9 atoms): 100 s on 16 vCPUs (AMD EPYC).", "r²SCAN+rVV10 single points with spin in VASP (9 atoms): 477 s on 16 vCPUs (AMD EPYC).", "r²SCAN+rVV10 single points of the layers, together and alone, in VASP (9 atoms): 290 s on 16 vCPUs (AMD EPYC).", "HSE06-D3(BJ) single point in VASP (9 atoms): 2,342 s on 32 vCPUs (AMD EPYC)."]}